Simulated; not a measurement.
{"formula": "BaEuGa4O8", "space_group": "Imm2", "property": "orbital make-up of the electronic states", "method": {"name": "r²SCAN, with Löwdin's projections of the states", "program": "our DFT code", "known_error": "In our tests on 61 crystals, our DFT code and VASP agreed within 0.05 eV on a centre and 1 point on a share nine times in ten, but another choice of orbitals often changes a share by 10 to 60% of itself, and typically moves a centre by 0.1 eV, or by 0.3 for an early metal's d and 0.7 for a metal's p."}, "notes": ["Our DFT code projects the states on free atoms' orbitals, made orthogonal by Löwdin's method, and our own script averages over energy, so counts and shares are approximate.", "A shell's centre is the mean energy of the middle 80% of its filled states, over all its element's atoms, and its marks are the means around their 10% and 90% points. Its count includes its share of the bonds, so a formally empty shell has one too.", "What a shell has below the lowest energy that is counted, as in the 2s bands of N, O and F, is left out, so its count can be short.", "Energies are from the Fermi level, and states are counted down to −12 eV, or −17 for Ba 5p and Ga 4s. A shell may have gaps between its marks, so its centre is a mean and needn't be a level. Weight in a distant band can pull a mark far out, and the centre too.", "Densities of states are of both spins, and are converged to about 5%, except beside narrow peaks and in dips. Those at the Fermi level are averaged over about 0.1 eV, so beside a steep edge they take in its tail.", "The rest of the states lies in shells that aren't named, such as most elements' outer s, or in no orbital, as between the atoms. Most metals' empty p shells aren't projected on, so their neighbours' counts and shares take in part of that weight.", "The empty d shell of Ba is projected on for the shares, and not for the counts.", "The d shells of Ba and Eu are wide enough to take in part of the neighbours' states, so their weight in the filled states and at the Fermi level can be too high.", "These states are calculated without spin–orbit coupling, which would split Ba 5p and Eu 4f.", "The remaining notes are on the crystal's structure and ground state.", "r²SCAN can make the volume of a compound of divalent Eu 5% too small.", "r²SCAN can choose the wrong magnetic order in a metal."], "caution": "The crystal's structure or ground state is in some doubt; see the notes after the results.", "structure": {"cell": {"a": 8.397, "b": 9.28, "c": 5.234}, "sites": [["Ba", "2a", 0, 0, 0], ["Eu", "2b", 0, 0.5, 0.4317], ["Ga", "8e", 0.2075, 0.3325, 0.9596], ["O", "4c", 0.2013, 0, 0.5813], ["O", "4d", 0, 0.3225, 0.075], ["O", "8e", 0.2108, 0.3328, 0.6066]], "relaxed_in": "r²SCAN", "starting_structure": "a calculated one from the Open Quantum Materials Database"}, "values": {"filled_shells": {"Ba 5p": {"electrons_per_atom": 5.9, "centre_eV": -14.64, "lower_mark_eV": -14.7, "upper_mark_eV": -14.3}, "Eu 5d": {"electrons_per_atom": 0.8, "centre_eV": -6.22, "lower_mark_eV": -8.9, "upper_mark_eV": -4.8}, "Eu 4f": {"electrons_per_atom": 6.9, "centre_eV": -0.15, "lower_mark_eV": -0.3, "upper_mark_eV": 0.0}, "Ga 4s": {"electrons_per_atom": 0.5, "centre_eV": -9.22, "lower_mark_eV": -10.6, "upper_mark_eV": -7.1}, "Ga 4p": {"electrons_per_atom": 0.8, "centre_eV": -6.94, "lower_mark_eV": -8.6, "upper_mark_eV": -5.6}, "O 2p": {"electrons_per_atom": 5.0, "centre_eV": -5.87, "lower_mark_eV": -8.6, "upper_mark_eV": -4.6}}, "states_at_the_fermi_level_per_eV_per_atom": null, "mean_states_per_eV_per_atom_in_ranges_from_the_fermi_level": {"−1.5 to 0 eV": 0.33, "−0.3 to 0 eV": 1.57, "0 to 0.3 eV": 0.052, "0 to 1.5 eV": 0.069}, "shares_at_the_fermi_level_percent": {"Eu 4f": 96, "O 2p": 1, "Ga 4s": 1, "the rest": 2}, "states_at_the_fermi_level_per_eV_per_atom_of_its_element": null}, "ground_state": {"method": "r²SCAN", "program": "our DFT code", "energy_above_hull_meV_per_atom": 12, "magnetic_order": "ferromagnetic", "kind_of_order_is_decided_in_this_method": false}, "notes_on_the_results": {"notes": ["No value is given for the states at the Fermi level, since the states vary too steeply with energy there for an average to describe them.", "Within 1.5 eV of the Fermi level the density of states, per eV and atom and averaged over about 0.1 eV, is highest (1.80) at −0.15 eV. It stays above half of that from −0.28 to −0.03 eV. Unaveraged, it is under 0.002, as in a gap or a very light band, from about −4.38 to −0.58 eV.", "The remaining notes are on the crystal's structure and ground state.", "Going by its formulas, the lowest mixture of competing phases holds more trivalent Eu than the crystal does. r²SCAN binds that ion too weakly, and so puts the crystal too low against that mixture.", "The magnetic order is undecided, since the lowest states are too close to rank with confidence.", "r²SCAN puts europium's filled 4f states too high, which often closes a gap, and then makes its magnetic order unreliable. In that functional the crystal's electrons nearly fill whole bands, so the real one may well be a semiconductor."]}, "run_times": {"this_property": ["Our DFT code, r²SCAN single point with density of states, 2 runs (14 atoms, 8×8×8 k-mesh, 15×15×15 k-mesh for the density of states, spin-polarised): 2.1 to 6.2 min each on 16 vCPUs.", "Of these, the runs added for the analysis of the shells (methods run: r²SCAN) used 34 vCPU-minutes.", "Of these, the runs added for the analysis of the Fermi level (methods run: r²SCAN) used 99 vCPU-minutes.", "A calculation may also rest on runs that weren't added for it."]}}